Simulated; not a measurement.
{"formula": "PdSe", "space_group": "R3m", "property": "optical response and colour of a metal", "method": {"name": "r²SCAN", "program": "dft", "known_error": "In our tests on 21 metals, its reflectance near 633 nm missed the measured one by 4 percentage points in the median, but by 19 to 28 in copper, TiN and AuAl₂, and in an earlier test by 38 in VN."}, "notes": ["The spectrum is that of independent particles, without local fields or spin–orbit coupling. The free electrons' damping isn't calculated, but taken as 0.1 eV. The transitions between bands are smeared by 0.1 eV, and their lifetimes, which would smooth peaks and dips, are left out.", "A reflectance is a flat surface's at normal incidence, and the colour is that of its mirror reflection in daylight. They and ε are means over polarisations. The film is free-standing and has that mean ε, and the sunlight is AM1.5G. The sphere is far smaller than the wavelength, and a value for a range is a mean over photon energy. The dip is the lowest clear local minimum from 390 to 750 nm, and its place is only rough.", "The lowest plasmon is taken as the first energy at which ε₁ rises through zero with an ε₂ under 2, or under 5 if that zero is sharp. The strongest peak of energy loss can lie far higher."], "caution": "The crystal's structure or ground state is in some doubt; see the notes after the results.", "structure": {"cell": {"a": 10.725, "c": 3.472}, "sites": [["Pd", "9b", 0.0864, 0.9136, 0], ["Se", "9b", 0.2203, 0.7797, 0.1522]], "relaxed_in": "r²SCAN", "starting_structure": "a calculated one from the Open Quantum Materials Database"}, "values": {"unscreened_plasma_energy_of_free_electrons_eV": 3.56, "least_unscreened_plasma_energy_over_polarisations_eV": 2.16, "polarisation_of_plasmon_and_onset": "along c", "lowest_plasmon_eV": 3.89, "interband_onset_eV": null, "width_of_clear_window_above_plasmon_eV": 0.0, "reflectance_percent": {"450 nm": 56, "550 nm": 56, "633 nm": 60, "650 nm": 61}, "permittivity_at_633_nm": {"ε1": -5.5, "ε2": 18}, "dip_in_reflectance": {"wavelength_nm": 550, "reflectance_percent": 56}, "interband_ε2": {"0.5 eV": 61, "0.75 eV": 33, "1 eV": 34, "1.25 eV": 30, "1.5 eV": 25, "2 eV": 17, "3 eV": 7.6, "5 eV": 5.0}, "plasmonic_quality_−ε1/ε2_at_633_nm": 0.3, "colour_CIELAB": {"L*": 81, "a*": 0, "b*": 2, "C*": 2}, "sunlight_absorbed_by_an_opaque_piece_percent": 40, "daylight_through_a_10_nm_film_percent": 27, "width_of_hyperbolic_range_eV": 0.0, "absorption_of_a_small_sphere_in_water_um2_per_um3": {"400 to 700 nm": 23, "700 to 1350 nm": 4.7}, "mean_interband_ε2_from_800_to_2500_nm": 34}, "ground_state": {"method": "r²SCAN", "program": "dft", "energy_above_hull_meV_per_atom": 60, "magnetic_order": "none"}, "notes_on_the_results": {"notes": ["The free electrons' plasma energy is 3.56 eV (2.2 across c and 5.4 along c). The plasmon is given for light polarised along c, where the crystal conducts best. With the transitions between bands, the lowest plasmon lies at 3.89 eV, where that polarisation's ε₁ rises through zero and ε₂, with the free electrons' part, is 2.5. With such a loss a zero counts only if its width is under a fifth of its energy, and this one's width is 0.54 eV. By axis, the lowest plasmons are: none under 8 eV (a zero at 0.21 eV is too damped) across c and 3.89 eV along c.", "Up to 8 eV, the mean ε₂ of the transitions between bands has a local peak of 6.6 at 4.4 eV. For light polarised along c, the ε₂ of the transitions between bands is already over 1 at 0.3 eV, the lowest energy that is looked at, so no onset is given. It is over 1 at the plasmon, so no clear window, in which it would stay under 1, opens there.", "At 633 nm, by axis, ε is −2.3 + 20i across c and −12 + 14i along c. Depending on the polarisation, it reflects 56% across c and 69% along c, a contrast of 13 points.", "Between 0.5 and 5 eV, a small sphere of it in water absorbs with its most prominent peak at 3.60 eV, where its cross-section for each volume is 76 μm² per μm³ and ε is −2.6 + 3.1i for the polarisation that absorbs most. The sphere's plasmon needs ε₁ near −3.5 and a small ε₂.", "From 5.87 eV to 6.90 eV, ε₁ is negative for one polarisation and positive for another, and that is the widest of several such stretches. But to count as hyperbolic it has to be larger in size than ε₂ in both, and no such range is 0.05 eV wide. Within that stretch it comes nearest at 6.40 eV, where ε is 1.2 + 4.3i across c and −1.2 + 4.4i along c.", "The remaining notes are on the crystal's structure and ground state.", "The crystal lies 60 meV per atom above another structure of this formula, a measured one (COD 8101145) in space group P4_2/mbc."]}, "run_times": {"this_property": ["r²SCAN single point with independent-particle optics (6 atoms, 512 k-points, 256-point k-mesh for the optics, 101 bands, k·p interpolation between the k-points): 80 s on 4 vCPUs (AMD EPYC)."]}}